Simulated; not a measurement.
{"material": "amorphous SiO₂/largely crystalline HfO₂ with an oxide layer of 75% Sm and 25% Ti", "family": "dipole layers between amorphous silica and largely crystalline hafnia", "design": {"dopant": "Ti", "codopant": "Sm", "share": 75}, "added_cations_1e14_per_cm2": {"Sm": 5.44, "Ti": 1.81}, "method": "Learned potentials made this structure. NEP89 quenched the two films, and PET-MAD relaxed them, and then, with every mass set to 25 u, melted the middle of the stack at 5000 K, held it at 3200 K for 4.5 ps, cooled it to 1400 K in 9 ps and then to 100 K, and relaxed it. r²SCAN in our DFT code at 500 eV (PAW, Γ point, dipole correction) then relaxed it for up to 12 steps, towards 0.12 eV/Å. Atoms tagged 0 stayed where the potentials put them, and those tagged 2 moved as one body. The undoped stacks' and crystalline oxides' values were calculated beforehand in our DFT code, with the same PAW files. A threshold shift is the vacuum step of a blank, which is the same stack with a layer of HfO₂, less this stack's. The learned potential is poor for open 4f shells, so it melted Y in place of Sm, and only the DFT relaxation tells the two apart. There Sm is trivalent, with its 4f electrons held in the core, so their levels are left out of the gap.", "check_against_measurements": "This method missed its check: for six elements, differences between mean shifts were 0.32 V off, where 0.25 was allowed and predicting no change gives 0.44. That supports a large change's direction, and not its size. The other quantities are unchecked. No measured shift was compared for Sm. Measured with Ti alone, in other stacks: about +0.25 V for 1 nm of its oxide (Maeng et al., Applied Physics Letters 96, 082905, 2010).", "limits": "There is no silicon channel, gate metal or fixed charge, and the layer was put at the interface by hand. The potentials have no explicit long-range electrostatics. PET-MAD's energies favour large dipoles more than r²SCAN's do, so it probably exaggerates differences between layers. The slab's free faces can set its gap. The melt's height is fixed by an assumed volume for each oxide, which the added thickness mostly repeats.", "note": "This is one small glass. Its step scatters from glass to glass by 0.6 to 1.2 V, depending on the layer, so only the mean of many is a prediction. A state's shares are as our DFT code divides it among the atoms, and another division would give other shares.", "caution": "Some of these results are doubtful; see the notes after them.", "zero_of_the_shifts": "The blank only adds HfO₂ to HfO₂, which should shift nothing, yet its vacuum step lies 0.26 ± 0.05 V from that of the stack with no layer, for an unknown cause. So the zero of these shifts is unsure by about that much, and those from the blank were mostly more negative than the measured ones.", "threshold_shift_of_all_cells_V": {"mean": -0.375, "standard_error": 0.073, "cells": 128, "mean_from_the_stack_with_no_layer": -0.11}, "r2SCAN": {"vacuum_step_hafnia_less_silica_eV": -1.075, "slab_gap_eV": 3.377, "highest_filled_state_shares": {"O": 0.96, "Si": 0.0, "Hf": 0.04, "Sm": 0.0, "Ti": 0.0}, "lowest_empty_state_shares": {"O": 0.21, "Si": 0.0, "Hf": 0.03, "Sm": 0.02, "Ti": 0.75}, "threshold_shift_V": -0.276, "largest_force_left_eV_per_angstrom": 0.11, "dopants": {"Sm": {"effective_coordination_number": 5.32, "oxygen_bond_angstrom": 2.343, "share_of_its_oxygens_on_Si": 0.32, "share_of_its_oxygens_on_Hf": 0.68}, "Ti": {"effective_coordination_number": 3.98, "oxygen_bond_angstrom": 1.824, "share_of_its_oxygens_on_Si": 0.38, "share_of_its_oxygens_on_Hf": 0.38}}, "Si_O_Si_bridges": 42, "oxygens_on_one_Si": 12, "O_O_bonds": 0}, "structure_from_the_learned_potentials": {"cell_angstrom": [10.5, 10.5, 29.0], "elements": "O O O O Si O O Si O Si O Si O O O O O Si Si O O Si Si Si O Si O O O Si O O O Si Si O O O Si O Si O O Si O Si O O Si O O O O O Si O O O O O O Si O Si Si O O O Si O O Si O O Hf O O O O O Hf O Hf Hf O O O Hf Hf O Hf Hf O O Hf Hf O O O O O O O O O Hf O O Hf Hf O O O O O O O Hf O O O Hf Hf Hf O Hf Hf O O O Hf O O O Hf O O O Hf O Hf O Hf O Sm O O Sm O Sm Sm O O O O O O Ti O Ti Sm O O Sm O", "tags": "111010101100111010101010011111110101000001110000000000011001110011110001112212122212112122222111111122121221212212112121112111222212211221112122111111111111111111111", "positions_angstrom": [[2.878, 6.107, 11.483], [7.563, 8.253, 9.692], [1.209, 4.225, 13.316], [5.884, 2.443, 5.529], [0.392, 4.112, 11.965], [0.564, 1.267, 5.444], [7.016, 0.422, 12.432], [8.22, 1.629, 8.329], [8.719, 6.002, 9.47], [2.236, 5.405, 10.216], [4.979, 0.571, 7.295], [3.121, 4.092, 7.712], [5.746, 8.455, 12.038], [0.422, 8.828, 9.783], [0.234, 8.646, 12.574], [8.508, 2.124, 5.29], [9.919, 5.4, 11.811], [9.2, 8.319, 5.906], [1.528, 7.936, 9.007], [8.0, 7.351, 5.3], [5.794, 0.818, 9.971], [5.835, 0.018, 8.548], [6.595, 7.708, 10.925], [1.862, 1.843, 8.806], [3.276, 1.653, 5.66], [4.453, 7.773, 9.069], [8.464, 2.02, 9.864], [3.32, 4.88, 9.112], [9.072, 7.25, 18.526], [3.766, 8.117, 15.7], [10.025, 2.723, 11.891], [1.252, 6.385, 9.344], [7.012, 6.582, 7.577], [8.529, 5.616, 11.043], [3.934, 6.487, 6.199], [3.014, 8.273, 9.634], [9.583, 1.3, 7.526], [5.411, 6.386, 5.505], [4.66, 1.943, 6.479], [0.157, 7.94, 5.257], [6.974, 6.236, 5.976], [9.69, 0.155, 11.278], [2.954, 1.698, 10.048], [9.799, 1.666, 10.696], [1.915, 0.639, 7.715], [9.534, 1.0, 5.922], [1.792, 3.168, 7.844], [2.84, 7.321, 5.34], [8.152, 7.243, 8.538], [7.395, 0.229, 8.141], [2.162, 9.77, 5.454], [4.149, 7.168, 7.641], [7.429, 4.682, 5.658], [3.195, 5.057, 6.424], [1.643, 8.293, 5.837], [4.267, 0.327, 11.953], [5.368, 6.896, 10.105], [9.048, 9.944, 5.655], [7.467, 2.858, 7.571], [7.711, 6.835, 11.788], [2.315, 1.724, 12.926], [5.729, 0.972, 11.586], [4.41, 3.12, 7.568], [1.981, 0.748, 6.069], [2.858, 1.021, 11.545], [0.51, 1.684, 9.659], [5.339, 9.054, 8.765], [1.362, 4.112, 10.666], [7.337, 3.072, 5.963], [9.196, 7.953, 7.509], [1.437, 8.235, 7.434], [0.335, 9.485, 11.243], [7.393, 8.756, 14.687], [0.373, 8.348, 20.132], [2.158, 0.531, 23.315], [0.406, 6.93, 23.739], [0.294, 3.004, 15.542], [2.162, 9.778, 21.731], [0.429, 9.708, 17.876], [5.659, 9.785, 21.727], [9.157, 0.533, 23.313], [5.659, 7.258, 21.928], [9.848, 4.383, 16.694], [5.658, 0.535, 23.312], [8.558, 0.596, 19.459], [8.665, 5.573, 15.742], [5.658, 2.008, 21.922], [9.333, 9.181, 18.989], [7.41, 8.372, 22.211], [7.409, 4.49, 23.684], [5.658, 5.785, 23.316], [0.41, 3.118, 22.213], [3.91, 4.489, 23.688], [0.446, 3.068, 20.212], [5.667, 7.392, 19.283], [6.637, 2.625, 16.071], [7.265, 0.78, 15.229], [4.436, 5.69, 18.754], [2.058, 0.939, 15.612], [2.908, 0.56, 18.751], [0.408, 4.488, 23.684], [9.159, 7.253, 21.918], [9.79, 0.077, 14.366], [7.412, 6.932, 23.738], [6.926, 5.792, 19.792], [7.409, 3.122, 22.21], [2.158, 7.251, 21.925], [9.243, 4.483, 18.704], [3.907, 8.37, 22.215], [9.249, 2.462, 19.232], [7.409, 9.74, 23.686], [0.407, 9.737, 23.682], [5.995, 3.722, 17.572], [2.159, 2.001, 21.923], [4.754, 2.097, 15.58], [0.426, 1.936, 18.159], [3.906, 6.931, 23.743], [5.602, 4.142, 19.432], [9.16, 2.004, 21.923], [1.803, 10.256, 11.521], [5.797, 0.642, 17.751], [2.983, 5.204, 17.145], [3.908, 3.121, 22.213], [6.605, 9.617, 16.521], [6.14, 7.949, 17.49], [2.145, 2.34, 19.282], [2.158, 5.781, 23.316], [5.658, 4.536, 21.729], [3.908, 1.681, 23.739], [3.91, 9.739, 23.688], [3.713, 1.031, 16.818], [7.407, 1.682, 23.736], [9.156, 9.781, 21.728], [4.097, 8.382, 19.987], [8.872, 5.973, 19.886], [9.159, 4.53, 21.727], [0.408, 1.679, 23.742], [2.976, 3.05, 17.626], [2.045, 3.016, 14.604], [7.006, 3.721, 14.438], [9.158, 5.784, 23.31], [7.237, 2.853, 20.044], [0.409, 8.367, 22.21], [2.161, 4.53, 21.732], [10.104, 0.837, 16.482], [8.58, 2.559, 17.106], [4.307, 9.605, 16.206], [2.138, 8.964, 19.074], [5.642, 5.53, 13.043], [7.048, 6.489, 14.654], [6.437, 0.518, 19.88], [5.507, 2.539, 12.011], [3.027, 7.362, 16.946], [3.102, 4.539, 15.329], [7.223, 8.655, 20.03], [7.613, 4.32, 11.382], [2.827, 8.397, 14.375], [8.02, 10.304, 13.883], [4.019, 3.016, 20.078], [6.403, 3.945, 12.693], [4.123, 7.154, 12.799], [8.401, 9.789, 17.222], [1.075, 5.205, 17.366], [1.43, 10.015, 13.831], [4.966, 7.22, 15.045]]}, "structure_after_r2SCAN": {"cell_angstrom": [10.5, 10.5, 29.0], "elements": "O O O O Si O O Si O Si O Si O O O O O Si Si O O Si Si Si O Si O O O Si O O O Si Si O O O Si O Si O O Si O Si O O Si O O O O O Si O O O O O O Si O Si Si O O O Si O O Si O O Hf O O O O O Hf O Hf Hf O O O Hf Hf O Hf Hf O O Hf Hf O O O O O O O O O Hf O O Hf Hf O O O O O O O Hf O O O Hf Hf Hf O Hf Hf O O O Hf O O O Hf O O O Hf O Hf O Hf O Sm O O Sm O Sm Sm O O O O O O Ti O Ti Sm O O Sm O", "tags": "111010101100111010101010011111110101000001110000000000011001110011110001112212122212112122222111111122121221212212112121112111222212211221112122111111111111111111111", "positions_angstrom": [[2.721, 6.09, 11.418], [7.562, 8.258, 9.676], [1.307, 4.269, 13.15], [5.884, 2.443, 5.529], [0.37, 4.085, 11.898], [0.564, 1.267, 5.444], [6.963, 0.718, 12.262], [8.22, 1.629, 8.329], [8.707, 5.998, 9.46], [2.15, 5.377, 10.138], [4.979, 0.571, 7.295], [3.121, 4.092, 7.712], [5.871, 8.554, 12.051], [0.39, 8.803, 9.758], [0.213, 8.637, 12.53], [8.508, 2.124, 5.29], [9.837, 5.332, 11.812], [9.2, 8.319, 5.906], [1.499, 7.919, 8.994], [8.0, 7.351, 5.3], [5.725, 0.923, 9.885], [5.835, 0.018, 8.548], [6.602, 7.744, 10.912], [1.862, 1.843, 8.806], [3.276, 1.653, 5.66], [4.428, 7.784, 9.068], [8.466, 2.05, 9.852], [3.312, 4.88, 9.108], [8.852, 7.591, 18.262], [3.728, 8.33, 15.587], [10.033, 2.678, 11.888], [1.206, 6.36, 9.232], [7.012, 6.582, 7.577], [8.475, 5.571, 11.013], [3.934, 6.487, 6.199], [2.983, 8.251, 9.648], [9.583, 1.3, 7.526], [5.411, 6.386, 5.505], [4.66, 1.943, 6.479], [0.157, 7.94, 5.257], [6.974, 6.236, 5.976], [9.632, 0.127, 11.219], [2.954, 1.742, 10.028], [9.79, 1.646, 10.673], [1.915, 0.639, 7.715], [9.534, 1.0, 5.922], [1.792, 3.168, 7.844], [2.84, 7.321, 5.34], [8.152, 7.243, 8.538], [7.395, 0.229, 8.141], [2.162, 9.77, 5.454], [4.149, 7.168, 7.641], [7.429, 4.682, 5.658], [3.195, 5.057, 6.424], [1.643, 8.293, 5.837], [4.231, 0.319, 11.88], [5.324, 6.949, 10.157], [9.048, 9.944, 5.655], [7.467, 2.858, 7.571], [7.703, 6.826, 11.766], [2.316, 1.778, 12.885], [5.607, 1.124, 11.481], [4.41, 3.12, 7.568], [1.981, 0.748, 6.069], [2.824, 1.061, 11.517], [0.508, 1.642, 9.648], [5.318, 9.069, 8.803], [1.235, 4.097, 10.526], [7.337, 3.072, 5.963], [9.196, 7.953, 7.509], [1.437, 8.235, 7.434], [0.301, 9.48, 11.207], [7.316, 9.043, 14.536], [0.172, 8.527, 19.927], [2.028, 0.857, 23.124], [0.276, 7.256, 23.548], [0.279, 3.308, 15.398], [2.032, 10.104, 21.539], [0.24, 10.011, 17.696], [5.529, 10.111, 21.536], [9.027, 0.859, 23.122], [5.529, 7.584, 21.737], [9.787, 4.672, 16.513], [5.528, 0.861, 23.12], [8.447, 0.942, 19.232], [8.671, 5.822, 15.472], [5.528, 2.334, 21.73], [9.156, 9.496, 18.827], [7.28, 8.698, 22.02], [7.279, 4.816, 23.493], [5.528, 6.111, 23.125], [0.28, 3.444, 22.022], [3.78, 4.815, 23.496], [0.34, 3.381, 20.033], [5.549, 7.693, 19.191], [6.406, 2.852, 15.949], [7.173, 1.069, 15.051], [4.324, 6.019, 18.644], [1.917, 1.186, 15.543], [2.788, 0.822, 18.564], [0.279, 4.814, 23.493], [9.029, 7.579, 21.727], [9.659, 0.303, 14.152], [7.282, 7.258, 23.547], [6.851, 6.103, 19.629], [7.279, 3.448, 22.019], [2.029, 7.577, 21.734], [9.167, 4.835, 18.526], [3.777, 8.696, 22.024], [9.133, 2.822, 19.068], [7.279, 10.066, 23.495], [0.277, 10.063, 23.49], [5.79, 4.046, 17.385], [2.029, 2.327, 21.732], [4.464, 2.457, 15.334], [0.288, 2.28, 17.986], [3.776, 7.257, 23.552], [5.497, 4.476, 19.269], [9.03, 2.33, 21.732], [1.752, 10.305, 11.455], [5.684, 1.076, 17.377], [2.894, 5.472, 17.015], [3.778, 3.447, 22.021], [6.454, 9.864, 16.275], [5.899, 8.373, 17.438], [2.014, 2.601, 19.098], [2.028, 6.107, 23.125], [5.528, 4.862, 21.538], [3.778, 2.007, 23.548], [3.78, 10.065, 23.497], [3.591, 1.292, 16.665], [7.278, 2.008, 23.545], [9.026, 10.107, 21.537], [3.994, 8.717, 19.855], [8.804, 6.357, 19.668], [9.03, 4.856, 21.536], [0.278, 2.005, 23.551], [2.835, 3.316, 17.432], [2.103, 3.211, 14.57], [6.832, 3.908, 14.292], [9.028, 6.11, 23.119], [7.112, 3.182, 19.852], [0.28, 8.693, 22.019], [2.031, 4.856, 21.54], [9.865, 1.155, 16.298], [8.414, 2.934, 16.933], [4.182, 9.88, 15.992], [2.006, 9.097, 18.778], [5.46, 5.647, 12.845], [7.066, 6.72, 14.278], [6.248, 0.856, 19.641], [5.228, 2.663, 11.879], [2.951, 7.659, 16.861], [3.023, 4.899, 15.192], [7.127, 8.98, 19.875], [7.487, 4.33, 11.311], [2.737, 8.498, 14.296], [7.914, 10.571, 13.712], [3.911, 3.314, 19.877], [6.187, 4.048, 12.573], [3.956, 7.341, 12.635], [8.172, 10.061, 17.095], [0.994, 5.539, 17.24], [1.347, 10.177, 13.811], [4.96, 7.474, 14.962]]}, "notes_on_the_results": {"known_limit": "Where our DFT code holds a lanthanide's 4f shell in the core, it uses pslibrary's PAW files with an added f projector. That projector was set by agreement with VASP, so a repeat in VASP isn't wholly independent. "}, "run_times": ["melt and quench of 2 cells with the learned potential PET-MAD, 64 runs (165 atoms): 2,816 to 5,030 s each on 4 vCPUs (AMD EPYC, Intel Xeon).", "r²SCAN relaxation in our DFT code, 128 runs (165 atoms): 167 to 1,316 s each on 16 vCPUs (AMD EPYC, Intel Xeon).", "HSE06 single point in our DFT code, 4 runs (165 atoms): 504 to 948 s each on 16 vCPUs (AMD EPYC, Intel Xeon)."]}